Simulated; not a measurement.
{"formula": "BeCdSn2As4", "space_group": "I-42m", "property": "surface energy and band edges", "of": {"face": "(0 0 1)", "terminations": ["BeCd, with 2 As at 1.27 Å beneath it as cut", "2 As, with 2 Sn at 1.59 Å beneath it as cut"]}, "method": {"name": "r²SCAN+rVV10 on a slab", "program": "dft"}, "notes": ["The cut breaks 5.8 Be–As (2.26 Å) and 5.8 Cd–As (2.62 Å) bonds per nm², for the two new faces together.", "The slab's two sides differ, so its energy and stress are their means, and any pair of numbers is in the order of the terminations.", "The slab is bare and stoichiometric. A learned potential (PET-OMat) chose its cut.", "The values leave out spin–orbit coupling.", "The remaining notes are on the crystal's structure and ground state.", "With spin–orbit coupling a gap in r²SCAN+rVV10 is usually too narrow, so it needn't be nearer the real one than the gap without."], "caution": "Some of these results are doubtful; see the notes after them.", "values": {"mean_surface_energy_J_per_m2": null, "ionisation_energy_eV": null, "electron_affinity_eV": null}, "structure": {"cell": {"a": 5.879, "c": 11.437}, "sites": [["Be", "2a", 0, 0, 0], ["Cd", "2b", 0, 0, 0.5], ["Sn", "4d", 0, 0.5, 0.25], ["As", "8i", 0.2242, 0.2242, 0.1113]], "relaxed_in": "r²SCAN+rVV10", "starting_structure": "a calculated one from the Alexandria database", "slab": {"atoms": 32, "thickness_A": 22.9, "surface_cell": {"a": 5.88, "b": 5.88, "gamma": 90.0}}}, "ground_state": {"method": "r²SCAN+rVV10", "program": "dft", "energy_above_hull_meV_per_atom": 10, "magnetic_order": "none"}, "notes_on_the_results": {"notes": ["As cut, the slab seems to have an electric field inside, from a polar cut or from charge that passes between its sides, and it wasn't relaxed. Another termination of this face needn't have one. Such a field tilts a slab's levels, and makes its energy depend on its thickness. So its figures are unreliable, and none is given as a value.", "The remaining notes are on the crystal's structure and ground state.", "In r²SCAN+rVV10, a gap as narrow as this crystal's is often half the real one, or less."], "on_the_method": {"known_error": "None applies, since it gives no value."}}, "run_times": {"this_property": ["The learned potential PET-OMat, first guess at the structure, which DFT may not use (8 atoms): 9 s on 4 vCPUs (Intel Xeon).", "The learned potential PET-OMat, screening and relaxations of candidate slabs, 4 runs (at most 128 atoms): from 47 s (1 face) to 5.8 min (13 faces) on 16 vCPUs, summing to 8.8 min.", "r²SCAN+rVV10 single point, 36 runs: from 15 s (48 atoms, 4 k-points, cell with vacuum) to 7.8 min (128 atoms, 21 k-points, cell with vacuum) on 16 vCPUs (AMD EPYC), summing to 63 min.", "r²SCAN+rVV10 single point, 5 runs: from 18 s (8 atoms, 144 k-points) to 59 s (16 atoms, 120 k-points) on 4 vCPUs (AMD EPYC), summing to 3.0 min.", "r²SCAN+rVV10 single point, 3 runs: from 24 s (8 atoms, 150 k-points) to 59 s (8 atoms, 1,372 k-points) on 4 vCPUs, summing to 1.8 min.", "r²SCAN+rVV10 relaxation in a fixed cell, 11 runs (cell with vacuum): from 28 s (24 atoms, 16 k-points, 6 steps) to 6.2 min (80 atoms, 18 k-points, 7 steps) on 16 vCPUs (AMD EPYC), summing to 27 min.", "r²SCAN+rVV10 single point with band energies (64 atoms, 16 k-points, bands at 16 k-points, cell with vacuum): 2.3 min on 16 vCPUs (AMD EPYC).", "r²SCAN+rVV10 single point with band energies, 2 runs (8 atoms, bands at 1 k-point): 7 s (75 k-points) and 9 s (5×5×5 k-mesh) on 4 vCPUs (AMD EPYC).", "HSE06 single point with band energies (8 atoms, 75 k-points, bands at 1 k-point): 32 s on 16 vCPUs (AMD EPYC).", "HSE06 single point, 4 runs (cell with vacuum): from 57 s (24 atoms, 9 k-points) to 5.3 min (48 atoms, 6 k-points) on 16 vCPUs (AMD EPYC), summing to 13 min.", "Together these used 31 vCPU-hours.", "These runs were for 8 cuts of its faces together."]}}